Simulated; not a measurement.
{"material": "amorphous SiO₂/largely crystalline HfO₂ with an oxide layer of 75% Nb and 25% Ba", "family": "dipole layers between amorphous silica and largely crystalline hafnia", "design": {"dopant": "Nb", "codopant": "Ba", "share": 25}, "added_cations_1e14_per_cm2": {"Ba": 1.81, "Nb": 5.44}, "method": "Learned potentials made this structure. NEP89 quenched the two films, and PET-MAD relaxed them, and then, with every mass set to 25 u, melted the middle of the stack at 5000 K, held it at 3200 K for 4.5 ps, cooled it to 1400 K in 9 ps and then to 100 K, and relaxed it. r²SCAN at 500 eV (PAW, Γ point, dipole correction) then relaxed it for up to 12 steps, towards 0.12 eV/Å. Atoms tagged 0 stayed where the potentials put them, and those tagged 2 moved as one body. The undoped stacks' and crystalline oxides' values were calculated beforehand in the DFT code, with the same PAW files. A threshold shift is the vacuum step of a blank, which is the same stack with a layer of HfO₂, less this stack's.", "check_against_measurements": "This method missed its check: for six elements, differences between mean shifts were 0.32 V off, where 0.25 was allowed and predicting no change gives 0.44. That supports a large change's direction, and not its size. The other quantities are unchecked. No measured shift was compared for Ba. No measured shift was compared for Nb.", "limits": "There is no silicon channel, gate metal or fixed charge, and the layer was put at the interface by hand. The potentials have no explicit long-range electrostatics. PET-MAD's energies favour large dipoles more than r²SCAN's do, so it probably exaggerates differences between layers. The slab's free faces can set its gap. The melt's height is fixed by an assumed volume for each oxide, which the added thickness mostly repeats.", "note": "This is one small glass. Its step scatters from glass to glass by 0.6 to 1.2 V, depending on the layer, so only the mean of many is a prediction. A state's shares are as the DFT code divides it among the atoms, and another division would give other shares.", "zero_of_the_shifts": "The blank only adds HfO₂ to HfO₂, which should shift nothing, yet its vacuum step lies 0.26 ± 0.05 V from that of the stack with no layer, for an unknown cause. So the zero of these shifts is unsure by about that much, and those from the blank were mostly more negative than the measured ones.", "threshold_shift_of_all_cells_V": {"mean": -0.672, "standard_error": 0.066, "cells": 127, "mean_from_the_stack_with_no_layer": -0.406}, "r2SCAN": {"vacuum_step_hafnia_less_silica_eV": -0.943, "slab_gap_eV": 2.946, "highest_filled_state_shares": {"O": 0.95, "Si": 0.0, "Hf": 0.05, "Nb": 0.0, "Ba": 0.0}, "lowest_empty_state_shares": {"O": 0.32, "Si": 0.02, "Hf": 0.0, "Nb": 0.66, "Ba": 0.0}, "threshold_shift_V": -0.347, "largest_force_left_eV_per_angstrom": 0.443, "dopants": {"Ba": {"effective_coordination_number": 6.14, "oxygen_bond_angstrom": 2.737, "share_of_its_oxygens_on_Si": 0.14, "share_of_its_oxygens_on_Hf": 0.79}, "Nb": {"effective_coordination_number": 4.73, "oxygen_bond_angstrom": 1.921, "share_of_its_oxygens_on_Si": 0.54, "share_of_its_oxygens_on_Hf": 0.31}}, "Si_O_Si_bridges": 40, "oxygens_on_one_Si": 16, "O_O_bonds": 0}, "structure_from_the_learned_potentials": {"cell_angstrom": [10.5, 10.5, 30.0], "elements": "O Si O Si O O O Si Si Si Si O O O O O O O Si O O O O O O O O Si Si O O O Si Si Si Si O O O O O Si O Si Si O O Si O O O Si Si Si O O Si O O O O O O O O O O Si Si O O Si O O O Hf Hf O O O O Hf Hf O O Hf O O O Hf Hf O Hf O O O O O O Hf Hf Hf O Hf Hf O O O O O O O O O Hf Hf Hf O O O O Hf Hf O O O Hf O O Hf O Hf Hf O Hf O O O O Hf O O O O O O O O Nb O O Ba O Nb Nb O O O O O Nb O O Ba O Nb O Nb O", "tags": "0001110010001000011100110010001011000011000011100001111111001111101111101221112211222212211111211122221112111111111222212222221111212121221222221111111111111111111111111", "positions_angstrom": [[5.39, 8.342, 5.949], [2.246, 3.444, 6.033], [2.34, 6.485, 8.017], [2.29, 8.832, 11.659], [9.078, 5.095, 10.813], [6.27, 7.978, 13.176], [1.194, 2.421, 5.315], [0.856, 8.887, 6.531], [7.934, 4.174, 10.126], [4.861, 2.137, 6.647], [2.404, 6.354, 6.388], [0.125, 1.775, 7.64], [9.619, 9.13, 10.557], [1.341, 10.381, 6.094], [5.27, 7.155, 8.264], [6.27, 3.005, 6.659], [5.158, 4.375, 8.508], [3.629, 3.71, 10.458], [1.345, 1.386, 11.441], [9.235, 5.514, 14.525], [3.773, 2.955, 5.74], [7.704, 4.504, 8.543], [7.738, 7.443, 15.682], [3.379, 4.816, 12.837], [3.962, 6.274, 6.019], [1.108, 8.76, 8.129], [2.461, 8.116, 10.21], [6.443, 4.4, 7.512], [5.823, 9.786, 6.562], [7.312, 9.922, 5.974], [7.428, 0.058, 10.334], [1.628, 7.661, 5.793], [9.237, 4.1, 15.331], [4.43, 2.22, 14.745], [0.986, 2.712, 8.62], [5.941, 8.342, 9.12], [6.418, 5.698, 6.52], [5.719, 9.681, 8.191], [2.015, 10.421, 11.589], [0.925, 8.183, 12.318], [4.353, 1.982, 8.198], [0.433, 1.247, 6.137], [5.031, 0.62, 6.089], [8.786, 10.09, 6.526], [9.862, 8.678, 12.12], [5.384, 8.603, 10.6], [3.648, 8.483, 12.478], [1.553, 7.498, 9.03], [9.752, 8.802, 6.263], [9.444, 0.815, 5.675], [1.853, 4.984, 5.698], [2.594, 3.955, 11.736], [0.112, 5.141, 10.289], [5.102, 7.889, 12.025], [10.352, 1.534, 12.052], [2.215, 2.479, 12.272], [7.134, 1.562, 10.789], [5.678, 2.114, 10.324], [0.121, 3.906, 9.267], [8.699, 10.322, 8.142], [7.565, 8.179, 9.24], [5.59, 2.573, 15.79], [9.025, 2.962, 14.214], [0.354, 6.608, 9.663], [1.481, 1.803, 9.868], [2.088, 3.343, 7.632], [1.261, 4.825, 11.385], [8.402, 9.547, 9.54], [4.684, 3.048, 9.39], [8.242, 2.581, 10.181], [4.965, 2.933, 13.368], [5.295, 6.881, 6.663], [0.307, 1.047, 15.273], [7.733, 0.669, 24.681], [7.405, 9.419, 22.867], [6.536, 6.02, 20.161], [10.244, 10.194, 19.472], [1.194, 4.256, 21.188], [10.174, 0.674, 24.63], [4.876, 9.426, 22.671], [10.242, 8.575, 16.121], [6.215, 3.566, 17.336], [1.042, 4.169, 23.156], [2.482, 4.168, 24.683], [4.923, 7.674, 24.629], [8.879, 5.92, 24.256], [6.496, 4.016, 20.976], [7.733, 4.169, 24.685], [2.156, 2.419, 22.868], [1.637, 2.545, 20.239], [8.504, 7.447, 17.692], [8.255, 0.448, 15.039], [2.844, 9.472, 20.509], [6.426, 1.192, 21.033], [2.483, 0.668, 24.682], [8.127, 4.2, 16.537], [2.6, 0.433, 16.815], [3.47, 0.945, 20.411], [7.405, 2.421, 22.869], [3.627, 5.919, 24.257], [3.628, 9.418, 24.256], [6.292, 4.171, 23.157], [2.93, 2.679, 15.355], [9.476, 4.261, 18.269], [2.751, 5.616, 20.752], [2.155, 9.419, 22.868], [5.257, 2.387, 18.571], [3.388, 3.667, 20.491], [9.75, 8.229, 19.174], [8.708, 0.583, 20.291], [8.339, 5.686, 19.126], [6.596, 7.317, 18.421], [2.46, 8.802, 14.812], [4.869, 8.682, 16.595], [8.216, 2.415, 20.662], [1.042, 0.67, 23.157], [8.879, 2.42, 24.258], [10.174, 4.175, 24.626], [10.128, 2.426, 22.672], [10.385, 0.714, 17.741], [7.734, 7.669, 24.682], [1.043, 7.67, 23.154], [8.878, 9.419, 24.257], [2.483, 7.668, 24.68], [10.127, 9.429, 22.671], [10.126, 5.928, 22.671], [4.884, 2.377, 20.473], [1.902, 7.577, 20.898], [10.051, 3.025, 19.783], [4.52, 7.076, 17.886], [2.155, 5.918, 22.868], [1.101, 7.307, 18.572], [6.292, 7.67, 23.156], [1.722, 2.621, 18.226], [6.292, 0.669, 23.156], [7.798, 3.079, 18.764], [7.405, 5.919, 22.87], [10.174, 7.674, 24.627], [4.133, 8.613, 19.369], [3.628, 2.418, 24.258], [4.878, 2.425, 22.674], [4.923, 4.174, 24.629], [4.924, 0.671, 24.628], [4.876, 5.928, 22.673], [8.959, 7.435, 12.664], [10.167, 6.216, 17.457], [6.473, 5.331, 13.85], [1.58, 9.341, 18.996], [1.517, 1.965, 16.47], [0.986, 0.625, 20.885], [4.529, 6.031, 19.747], [1.251, 6.595, 14.909], [5.02, 6.317, 11.719], [9.52, 10.232, 16.276], [7.699, 6.85, 13.99], [0.043, 3.702, 16.296], [7.43, 1.5, 12.409], [2.59, 7.221, 17.232], [5.26, 5.263, 17.283], [1.654, 5.547, 19.143], [8.992, 1.229, 13.428], [9.512, 9.868, 13.12], [6.565, 7.651, 21.1], [6.432, 9.755, 19.445], [8.271, 9.569, 17.574], [5.375, 4.626, 12.527], [4.324, 0.597, 14.563], [3.613, 9.752, 15.729], [6.649, 4.366, 11.132]]}, "structure_after_r2SCAN": {"cell_angstrom": [10.5, 10.5, 30.0], "elements": "O Si O Si O O O Si Si Si Si O O O O O O O Si O O O O O O O O Si Si O O O Si Si Si Si O O O O O Si O Si Si O O Si O O O Si Si Si O O Si O O O O O O O O O O Si Si O O Si O O O Hf Hf O O O O Hf Hf O O Hf O O O Hf Hf O Hf O O O O O O Hf Hf Hf O Hf Hf O O O O O O O O O Hf Hf Hf O O O O Hf Hf O O O Hf O O Hf O Hf Hf O Hf O O O O Hf O O O O O O O O Nb O O Ba O Nb Nb O O O O O Nb O O Ba O Nb O Nb O", "tags": "0001110010001000011100110010001011000011000011100001111111001111101111101221112211222212211111211122221112111111111222212222221111212121221222221111111111111111111111111", "positions_angstrom": [[5.39, 8.342, 5.949], [2.246, 3.444, 6.033], [2.34, 6.485, 8.017], [2.234, 8.863, 11.659], [9.089, 5.098, 10.809], [6.169, 8.134, 13.135], [1.194, 2.421, 5.315], [0.856, 8.887, 6.531], [7.947, 4.182, 10.119], [4.861, 2.137, 6.647], [2.404, 6.354, 6.388], [0.125, 1.775, 7.64], [9.634, 9.296, 10.531], [1.341, 10.381, 6.094], [5.27, 7.155, 8.264], [6.27, 3.005, 6.659], [5.158, 4.375, 8.508], [3.586, 3.739, 10.398], [1.371, 1.437, 11.421], [9.245, 5.835, 14.276], [3.773, 2.955, 5.74], [7.704, 4.504, 8.543], [7.881, 7.831, 15.545], [3.416, 4.914, 12.764], [3.962, 6.274, 6.019], [1.108, 8.76, 8.129], [2.426, 8.136, 10.213], [6.443, 4.4, 7.512], [5.823, 9.786, 6.562], [7.312, 9.922, 5.974], [7.363, 0.087, 10.306], [1.628, 7.661, 5.793], [9.152, 4.424, 15.058], [4.386, 2.45, 14.653], [0.986, 2.712, 8.62], [5.941, 8.342, 9.12], [6.418, 5.698, 6.52], [5.719, 9.681, 8.191], [1.989, 10.454, 11.578], [0.842, 8.224, 12.273], [4.353, 1.982, 8.198], [0.433, 1.247, 6.137], [5.031, 0.62, 6.089], [8.786, 10.09, 6.526], [9.825, 8.85, 12.094], [5.328, 8.677, 10.558], [3.585, 8.452, 12.444], [1.553, 7.498, 9.03], [9.752, 8.802, 6.263], [9.444, 0.815, 5.675], [1.853, 4.984, 5.698], [2.619, 4.008, 11.714], [0.116, 5.15, 10.284], [5.045, 7.943, 11.966], [10.36, 1.641, 11.978], [2.242, 2.527, 12.252], [7.11, 1.592, 10.774], [5.655, 2.151, 10.328], [0.121, 3.906, 9.267], [8.699, 10.322, 8.142], [7.563, 8.196, 9.277], [5.554, 3.013, 15.6], [8.905, 3.249, 13.993], [0.341, 6.609, 9.636], [1.522, 1.807, 9.842], [2.088, 3.343, 7.632], [1.265, 4.852, 11.379], [8.374, 9.593, 9.544], [4.665, 3.059, 9.382], [8.229, 2.586, 10.145], [4.942, 3.004, 13.209], [5.295, 6.881, 6.663], [0.201, 1.422, 15.016], [7.464, 1.419, 24.3], [7.136, 10.169, 22.486], [6.598, 6.765, 19.983], [9.976, 10.76, 19.274], [1.07, 5.118, 20.718], [9.905, 1.424, 24.249], [4.607, 10.175, 22.29], [10.334, 8.972, 16.35], [6.063, 4.17, 17.052], [0.773, 4.919, 22.775], [2.213, 4.917, 24.301], [4.654, 8.423, 24.248], [8.61, 6.669, 23.875], [6.339, 4.69, 20.656], [7.464, 4.919, 24.304], [1.886, 3.169, 22.487], [1.49, 3.248, 19.98], [8.516, 7.955, 17.597], [8.203, 0.676, 14.967], [2.705, 10.19, 20.285], [6.2, 1.843, 20.68], [2.214, 1.418, 24.301], [8.025, 4.633, 16.235], [2.394, 0.836, 16.662], [3.26, 1.672, 20.122], [7.136, 3.17, 22.488], [3.358, 6.668, 23.876], [3.359, 10.167, 23.875], [6.023, 4.92, 22.776], [2.884, 3.02, 15.188], [9.354, 4.758, 17.952], [2.83, 6.353, 20.506], [1.886, 10.169, 22.487], [5.058, 2.967, 18.215], [3.248, 4.388, 20.195], [9.698, 8.715, 19.144], [8.482, 1.23, 20.033], [8.255, 6.219, 18.832], [6.538, 7.901, 18.183], [2.275, 9.258, 14.421], [4.844, 8.987, 16.326], [8.045, 3.07, 20.394], [0.773, 1.419, 22.776], [8.61, 3.169, 23.877], [9.905, 4.924, 24.245], [9.859, 3.176, 22.291], [10.277, 1.345, 17.519], [7.464, 8.419, 24.3], [0.774, 8.419, 22.773], [8.609, 10.169, 23.876], [2.214, 8.417, 24.299], [9.858, 10.178, 22.289], [9.857, 6.678, 22.29], [4.724, 3.088, 20.109], [1.714, 8.252, 20.569], [9.908, 3.632, 19.508], [4.315, 7.539, 17.755], [1.886, 6.667, 22.486], [1.086, 8.093, 18.353], [6.023, 8.419, 22.775], [1.657, 3.254, 17.964], [6.023, 1.418, 22.774], [7.617, 3.66, 18.501], [7.136, 6.668, 22.489], [9.905, 8.424, 24.246], [3.941, 9.239, 19.16], [3.359, 3.168, 23.877], [4.608, 3.174, 22.292], [4.654, 4.923, 24.248], [4.655, 1.42, 24.247], [4.607, 6.677, 22.291], [8.79, 7.676, 12.502], [10.261, 6.64, 17.446], [6.475, 5.518, 13.818], [1.385, 10.093, 18.805], [1.457, 2.386, 16.311], [0.75, 1.367, 20.601], [4.676, 6.619, 19.601], [1.204, 6.972, 14.878], [5.058, 6.382, 11.622], [9.593, 10.668, 16.14], [7.647, 7.118, 13.909], [-0.052, 4.097, 16.038], [7.438, 1.546, 12.375], [2.492, 8.351, 16.872], [5.013, 5.824, 16.935], [2.447, 6.613, 18.575], [9.027, 1.434, 13.383], [9.575, 10.015, 13.158], [6.406, 8.484, 20.767], [6.155, 10.52, 18.839], [8.376, 10.132, 17.57], [5.421, 4.727, 12.499], [4.253, 0.847, 14.7], [3.346, 9.911, 15.674], [6.668, 4.399, 11.112]]}, "run_times": ["melt and quench of 2 cells with the learned potential PET-MAD, 64 runs (169 atoms): 2,236 to 5,344 s each on 4 vCPUs (AMD EPYC, Intel Xeon).", "r²SCAN relaxation, 127 runs (169 atoms): 127 to 1,087 s each on 16 vCPUs (AMD EPYC, Intel Xeon).", "HSE06 single point, 4 runs (169 atoms): 777 to 958 s each on 16 vCPUs (Intel Xeon)."]}